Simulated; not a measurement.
{"formula": "Cs3Ag2CuF9", "space_group": "C2/m", "property": "altermagnetism and spin splitting", "method": {"name": "r²SCAN+U (U = 3 eV on Cu)", "program": "dft", "known_error": "Its classing of a given order agreed with a second analysis for all 137 antiferromagnets in our tests, so it is as sure as the calculated order and structure."}, "notes": ["These values belong to the calculated collinear order, which may well not be the real one, and another order would have others.", "In the calculated order, spins are opposed in all of the Ag–Cu pairs at 4.30 Å and in all of the Ag–Ag pairs at 4.37 Å. The real crystal's pattern can be another.", "The remaining notes are on the crystal's structure and ground state.", "r²SCAN+U can choose the wrong magnetic order, or give one to a crystal that really has none.", "Where Cu is beyond divalent, the gap and the moments can be false: r²SCAN with a U gave both to LaCuO₃, whose films are paramagnetic metals (Wang et al., arXiv:2504.07369, 2025).", "With a U, an order of the d orbitals can distort a crystal far more than it really does."], "caution": "The crystal's structure or ground state is in some doubt; see the notes after the results.", "values": {"is_altermagnet": false, "largest_spin_moment_within_a_sphere_μB": 0.8}, "structure": {"cell": {"a": 10.736, "b": 6.139, "c": 7.567, "beta": 90.63}, "sites": [["Cs", "2a", 0, 0, 0], ["Cs", "4i", 0.331, 0, 0.6647], ["Ag", "4i", 0.3382, 0, 0.1723], ["Cu", "2c", 0, 0, 0.5], ["F", "2b", 0, 0.5, 0], ["F", "4e", 0.25, 0.25, 0], ["F", "4i", 0.1751, 0, 0.331], ["F", "8j", 0.0717, 0.2238, 0.6499]], "relaxed_in": "r²SCAN+U (U = 3 eV on Cu)", "starting_structure": "a calculated one from the Alexandria database"}, "ground_state": {"method": "r²SCAN+U", "program": "dft", "energy_above_hull_meV_per_atom": 19, "magnetic_order": "antiferromagnetic", "kind_of_order_is_decided_in_this_method": false}, "notes_on_the_results": {"notes": ["It isn't an altermagnet, since a translation takes one spin's atoms to the other's, which makes the two spins' bands the same at every k-point. None of the orders that were searched is one.", "The remaining notes are on the crystal's structure and ground state.", "The crystal's relaxation began in space group P-3m1 with 15 atoms in the primitive cell, and didn't keep that symmetry.", "The magnetic order is undecided, since the orders that were compared may have ended in different structures or states.", "Against the structure on which the magnetic orders were first compared, the lowest one's relaxation strains the crystal by up to 1.0% and shifts atoms by up to 0.31 Å.", "The crystal has moments on Ag, which has no U, and in our tests on such compounds so narrow a gap in r²SCAN+U was typically a seventh of HSE06's."]}}